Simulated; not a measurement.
{"property": "core-level binding energies and their shifts (XPS)", "surface": "Si(100)-(2×1), with one F on each dimer atom", "species": "ZrCp(NMe2)3 ((cyclopentadienyl)tris(dimethylamido)zirconium), after a reaction on the surface. It is split into C9H17FN2Zr (with F from the slab, bonded to the surface's F) and C2H6N (bonded to the surface's Si). Within the adsorbate 1 Zr–N bond opened. Within the slab 1 Si–F bond opened.", "structure_from": "r²SCAN+rVV10 in our DFT code relaxed it, after a search with a learned potential. That search was for the whole adsorbate and met this product on the way, so other products may lie lower, and the barrier to it wasn't calculated. In that functional it lies at -1.88 eV from the clean slab and the free adsorbate.", "series": ["Core levels of the products of the adsorption of compounds of Zr on Si(100)-(2×1), with one F on each dimer atom, changing the ligands", "Core levels of the products of the adsorption of ZrCp(NMe2)3 on Si(100), changing how the surface is ended"], "slab": "The slab was cut from the bulk crystal, with 7 atomic layers and an H-capped back. The lowest 2 layers and their H are held. Here its cell has 56 Si, 39 H, 8 F, Zr, 11 C and 3 N in all, on 1.18 nm², which makes 0.85 of the added species per nm².", "definition": "A binding energy is the energy that takes one electron out of that atom's core shell, with the other electrons relaxed and the nuclei held, as in the main line of an X-ray photoelectron spectrum (XPS). It counts from the clean face's vacuum level, with the substrate's own lines held where they are on the clean face, as spectra are aligned in practice. A measured spectrum counts from the sample's Fermi level, and so lies several eV lower, so it's the distances between the lines here, the substrate's included, that compare with one. A shift is this line less the other, so that a positive one is a higher binding energy. Its initial-state part is the change in the depth of the shell's Kohn–Sham level without a hole, and its final-state part is the rest, which is negative where the hole is better screened. Satellites, multiplets and vibrations are left out.", "method": "Plane-wave PAW DFT in VASP 6.6.1, in r²SCAN, HSE06 and PBEsol, all on that one structure, with a cutoff of 450 eV, real-space projectors, Gaussian smearing of 0.05 eV, a shifted 2×2 mesh, and the Coulomb kernel cut off across the vacuum. The PAW files are Si_GW, H, F, Zr_sv, C and N_GW. Each energy is the difference of two self-consistent total energies, with and without the hole (ΔSCF). The hole is spherical and has no spin, and the rest of the core is frozen. The runs have no spin. The electron leaves the slab. Our own classical correction turns the thin slab, with a hole in every cell, into a thick solid with one hole. It treats the hole as a charge in a layered dielectric (after Komsa and Pasquarello, Phys. Rev. Lett. 110, 095505, 2013), whose permittivity is the slab's own answer to a field in r²SCAN. With a hole the bands' fillings are held, with few or no empty bands, so VASP's warnings of too few bands and of their order are expected. The energy is minimised until a step gains under 3 meV, or for at most 16 steps (twice, if those still gain over 30), in PBEsol from the ground state's orbitals, and then in each other functional from the last one's. That aims at the state which grows out of the ground state, though where the hole pulls an empty level down, electrons can drift into it. HSE06 took one point of that mesh, plus r²SCAN's change from there to the whole mesh. Charges are Bader's, from critic2, and count the hole's own. They're only a rough guide to a shift, since a hole makes its atom's basin swell, and the border between two atoms of one element moves easily. So a species' gain of Bader electrons overstates what the hole draws from the slab, most of all where its atom is bonded to the surface. A bond here is a distance within about 0.4 Å of the sum of two covalent radii.", "scale": "The calculation gives only differences, so each functional is made to match one measured line of each element, which no shift depends on: Zr 3d5/2 at 178.8 eV from the Fermi level in zirconium (as given by the X-Ray Data Booklet), with HSE06 made to match r²SCAN on ZrCl4 gas instead; N 1s at 405.52 eV in NH3 gas (as given by Jana and Herbert, 2023); C 1s at 290.84 eV in CH4 gas (as given by Wang and Chong, 2025); Si 2p3/2 at 107.1 eV in SiH4 gas (our estimate from the 107.3 eV that Ozaki et al., 2016 give for Si 2p, which we take for the doublet's centre); F 1s at 694.31 eV in HF gas (as given by Beach, 1985). ", "known_errors": "Our lab check was on bare and ended faces of Si, Ge, diamond and SiC, small organic molecules on Si and Ge, and bare III–V faces. r²SCAN missed 31 measured shifts between two lines of one element in one sample by 0.12 eV on average, or 25% of their mean size (HSE06 by 0.12 eV and PBEsol by 0.14 eV), and by 0.6 at most, and had the right sign in 24 of the 25 of 0.2 eV or more. It missed 6 distances between lines of unlike elements by 0.17 eV on average, or 0.06% (HSE06 by 0.16 eV and PBEsol by 0.24 eV), and by 0.3 at most. In a change of those from one species or surface to another it missed by 0.23 eV, or 25% of the changes' mean size. That met our own marks. It had no case like this one, with such a species on this sort of substrate, so these values' errors may be larger. A transition metal's own line in a compound is less sure: r²SCAN missed 6 measured shifts of Ti, Cr, Fe and Co between gases by 0.45 eV on average, or 18% (HSE06 by 0.30 eV). The scale of Zr is set in a metallic crystal, and carries over to other materials less well. On such scales r²SCAN's binding energies of gases were off from measurements by -0.1 to +0.1 eV for Sn, -1.2 to -0.3 eV for Ti, -1.1 to -0.3 eV for Cr, +0.3 to +0.4 eV for Fe and +0.2 to +0.9 eV for Co (at most 0.3%), and no other element was tested. A distance between such a line and another element's has that error too, and shifts between like compounds should be surer. On the molecules by which we chose the PAW files, r²SCAN's shifts differed on average from those of all-electron PySCF, whose whole core relaxes, by 0.05 eV for Zr (2%; 4 molecules; 0.05 eV in the final-state part alone), 0.04 eV for N (1%; 8 molecules; 0.02 eV in the final-state part alone), 0.05 eV for C (1%; 10 molecules; 0.03 eV in the final-state part alone), 0.18 eV for Si (7%; 6 molecules; 0.11 eV in the final-state part alone) and 0.03 eV for F (3%; 8 molecules; 0.01 eV in the final-state part alone). In tests on a few insulators and semiconductors, a line moved by 0.03 eV on average and 0.16 at most with the holes twice as far apart, at the same coverage (21 holes, in PBEsol); by 0.03 eV on average and 0.10 at most with a thicker slab (9 holes, in PBEsol); by 0.01 eV on average and 0.08 at most with a finer k-mesh (15 holes, in PBEsol); by 0.03 eV on average and 0.13 at most with a cutoff of 600 eV and exact projectors (9 holes, in r²SCAN). No shift of a surface species from a free molecule was checked against measurements, and such a one also has the error of the face's vacuum level. The lines are for this coverage, and include the field of the species in the other cells. In three PBEsol tests outside metals, a quarter of the coverage moved a line by 0.14 to 0.37 eV, or 14 to 27% of the species' change to the vacuum level. A line also depends on its structure: bonds 0.02 Å shorter moved one molecule's Hf 4f by 0.22 eV.", "substrate": {"about": "Its own lines are of a hole on one atom near the clean slab's middle, which is only 6 Å under its outermost atoms, moved by their initial-state shifts to the mean of that element's atoms there.", "binding_energy_eV": {"Si 2p3/2": {"r²SCAN": 105.54, "HSE06": 105.72, "PBEsol": 105.63}}, "standard_deviation_of_those_atoms'_levels_in_r²SCAN_eV": {"Si": 0.11}, "electronic_permittivity_in_the_slab's_middle_in_r²SCAN": 11.3, "change_of_the_vacuum_level_from_the_clean_face's_in_r²SCAN_eV": -1.24}, "lines": [{"line": "Zr 3d5/2", "atom": "Zr1", "which_is": "Zr in C9H17N2Zr, bonded to 2 N and 5 C, and to 2 F of the surface", "atoms_like_it_with_itself": 1, "bond_lengths_ang": {"N": [2.03, 2.05], "C": [2.51, 2.52, 2.55, 2.55, 2.57], "surface F": [2.05, 2.66]}, "height_over_the_clean_face's_outermost_heavy_atom_ang": 2.2, "binding_energy_eV": {"r²SCAN": 186.44, "HSE06": 186.38, "PBEsol": 186.14}, "shifts": [{"from": "free ZrCp(NMe2)3's Zr bonded to 3 N and 5 C", "eV": {"r²SCAN": 0.98, "HSE06": 0.98, "PBEsol": 0.95}, "initial-state_part_in_r²SCAN_eV": 1.8, "final-state_part_in_r²SCAN_eV": -0.82}], "in_r²SCAN": {"bader_charge_without_and_with_the_hole_e": [2.34, 2.25], "species'_gain_of_bader_electrons_with_the_hole": 0.18, "correction_for_the_hole's_images_already_included_eV": 3.41}}, {"line": "N 1s", "atom": "N2", "which_is": "N in C2H6N, bonded to 2 C, and to Si of the surface", "atoms_like_it_with_itself": 1, "bond_lengths_ang": {"C": [1.45, 1.46], "surface Si": [1.72]}, "height_over_the_clean_face's_outermost_heavy_atom_ang": 0.2, "binding_energy_eV": {"r²SCAN": 404.0, "HSE06": 404.06, "PBEsol": 404.11}, "shifts": [{"from": "free ZrCp(NMe2)3's N bonded to 2 C and Zr (the mean of 3 such atoms, at 402.79 eV in r²SCAN, which lie from 402.59 to 402.92)", "eV": {"r²SCAN": 1.21, "HSE06": 1.25, "PBEsol": 1.12}, "initial-state_part_in_r²SCAN_eV": 2.45, "final-state_part_in_r²SCAN_eV": -1.24}], "in_r²SCAN": {"bader_charge_without_and_with_the_hole_e": [-1.57, -1.35], "species'_gain_of_bader_electrons_with_the_hole": 0.23, "correction_for_the_hole's_images_already_included_eV": 2.94}}, {"line": "C 1s", "atom": "C3", "which_is": "C in C2H6N, bonded to 3 H and N", "atoms_like_it_with_itself": 2, "bond_lengths_ang": {"H": [1.09, 1.09, 1.1], "N": [1.46]}, "height_over_the_clean_face's_outermost_heavy_atom_ang": 1.3, "binding_energy_eV": {"r²SCAN": 291.02, "HSE06": 291.03, "PBEsol": 290.95}, "shifts": [{"from": "free ZrCp(NMe2)3's C bonded to 3 H and N", "eV": {"r²SCAN": 0.21, "HSE06": 0.23, "PBEsol": 0.15}, "initial-state_part_in_r²SCAN_eV": 1.52, "final-state_part_in_r²SCAN_eV": -1.31}], "in_r²SCAN": {"bader_charge_without_and_with_the_hole_e": [0.36, -0.78], "species'_gain_of_bader_electrons_with_the_hole": 0.16, "range_of_the_like_atoms'_initial-state_shifts_from_this_one_eV": [0.0, 0.33], "correction_for_the_hole's_images_already_included_eV": 3.1}}, {"line": "N 1s", "atom": "N4", "which_is": "N in C9H17N2Zr, bonded to 2 C and Zr", "atoms_like_it_with_itself": 2, "bond_lengths_ang": {"C": [1.44, 1.45], "Zr": [2.05]}, "height_over_the_clean_face's_outermost_heavy_atom_ang": 3.5, "binding_energy_eV": {"r²SCAN": 403.19, "HSE06": 403.2, "PBEsol": 403.36}, "shifts": [{"from": "free ZrCp(NMe2)3's N bonded to 2 C and Zr (the mean of 3 such atoms, at 402.79 eV in r²SCAN, which lie from 402.59 to 402.92)", "eV": {"r²SCAN": 0.4, "HSE06": 0.39, "PBEsol": 0.37}, "initial-state_part_in_r²SCAN_eV": 1.3, "final-state_part_in_r²SCAN_eV": -0.9}], "in_r²SCAN": {"bader_charge_without_and_with_the_hole_e": [-1.28, -1.21], "species'_gain_of_bader_electrons_with_the_hole": 0.13, "range_of_the_like_atoms'_initial-state_shifts_from_this_one_eV": [0.0, 0.32], "correction_for_the_hole's_images_already_included_eV": 3.48}}, {"line": "C 1s", "atom": "C5", "which_is": "C in C9H17N2Zr, bonded to H, 2 C and Zr", "atoms_like_it_with_itself": 5, "bond_lengths_ang": {"H": [1.08], "C": [1.41, 1.42], "Zr": [2.51]}, "height_over_the_clean_face's_outermost_heavy_atom_ang": 2.7, "binding_energy_eV": {"r²SCAN": 290.18, "HSE06": 290.28, "PBEsol": 290.22}, "shifts": [{"from": "free ZrCp(NMe2)3's C bonded to H, 2 C and Zr", "eV": {"r²SCAN": 0.35, "HSE06": 0.34, "PBEsol": 0.32}, "initial-state_part_in_r²SCAN_eV": 1.29, "final-state_part_in_r²SCAN_eV": -0.94}], "in_r²SCAN": {"bader_charge_without_and_with_the_hole_e": [-0.31, -1.3], "species'_gain_of_bader_electrons_with_the_hole": 0.11, "range_of_the_like_atoms'_initial-state_shifts_from_this_one_eV": [-0.03, 0.05], "correction_for_the_hole's_images_already_included_eV": 3.41}}, {"line": "C 1s", "atom": "C6", "which_is": "C in C9H17N2Zr, bonded to 3 H and N", "atoms_like_it_with_itself": 4, "bond_lengths_ang": {"H": [1.09, 1.1, 1.1], "N": [1.44]}, "height_over_the_clean_face's_outermost_heavy_atom_ang": 3.0, "binding_energy_eV": {"r²SCAN": 291.2, "HSE06": 291.2, "PBEsol": 291.17}, "shifts": [{"from": "free ZrCp(NMe2)3's C bonded to 3 H and N", "eV": {"r²SCAN": 0.39, "HSE06": 0.39, "PBEsol": 0.37}, "initial-state_part_in_r²SCAN_eV": 1.27, "final-state_part_in_r²SCAN_eV": -0.88}], "in_r²SCAN": {"bader_charge_without_and_with_the_hole_e": [0.47, -0.71], "species'_gain_of_bader_electrons_with_the_hole": 0.11, "range_of_the_like_atoms'_initial-state_shifts_from_this_one_eV": [-0.05, 0.27], "correction_for_the_hole's_images_already_included_eV": 3.42}}, {"line": "Si 2p3/2", "atom": "Si7", "which_is": "surface Si bonded to 3 Si, and to N of the species", "atoms_like_it_with_itself": 1, "bond_lengths_ang": {"Si": [2.38, 2.38, 2.42], "species N": [1.72]}, "height_over_the_clean_face's_outermost_heavy_atom_ang": -1.4, "doubt": "Its energy was slow to settle, probably as electrons drifted into a level that the hole pulls down. So every functional's value may include some or all of that transfer, and a measured line may be split, or lie higher. ", "binding_energy_eV": {"r²SCAN": 106.04, "HSE06": 106.23, "PBEsol": 106.06}, "shifts": [{"from": "the substrate's own line", "eV": {"r²SCAN": 0.5, "HSE06": 0.51, "PBEsol": 0.43}, "initial-state_part_in_r²SCAN_eV": 0.13, "final-state_part_in_r²SCAN_eV": 0.37}], "in_r²SCAN": {"bader_charge_without_and_with_the_hole_e": [1.06, -0.2], "correction_for_the_hole's_images_already_included_eV": 2.8}}, {"line": "F 1s", "atom": "F8", "which_is": "surface F bonded to Zr of the species", "atoms_like_it_with_itself": 1, "bond_lengths_ang": {"species Zr": [2.05]}, "height_over_the_clean_face's_outermost_heavy_atom_ang": 0.5, "binding_energy_eV": {"r²SCAN": 689.61, "HSE06": 689.54, "PBEsol": 689.56}, "in_r²SCAN": {"bader_charge_without_and_with_the_hole_e": [-0.78, -0.03], "correction_for_the_hole's_images_already_included_eV": 3.13}}, {"line": "F 1s", "atom": "F9", "which_is": "surface F bonded to Si, and to Zr of the species", "atoms_like_it_with_itself": 1, "bond_lengths_ang": {"Si": [1.63], "species Zr": [2.66]}, "height_over_the_clean_face's_outermost_heavy_atom_ang": 0.0, "binding_energy_eV": {"r²SCAN": 691.99, "HSE06": 691.95, "PBEsol": 691.84}, "in_r²SCAN": {"bader_charge_without_and_with_the_hole_e": [-0.88, -0.09], "correction_for_the_hole's_images_already_included_eV": 2.94}}], "agreement_of_the_functionals": {"shifts_whose_sign_they_agree_on": 7, "shifts_whose_sign_they_disagree_on": 0, "their_mean_span": "0.05 eV, or 9% of the shifts' mean size"}, "clean_face's_top_atoms'_binding_energies_in_r²SCAN_eV": ["F bonded to Si, 0.0 Å deep: 691.65", "Si bonded to F and 3 Si, 1.5 Å deep: 106.64", "Si bonded to 4 Si, 2.7 Å deep: 105.44"], "structure": {"about": "In Å, with z along the outward normal. The atoms with lines are numbered, and the rest of the species and the slab's nearest atoms follow.", "cell_ang": [[10.872, 0.0, 0.0], [0.0, 10.872, 0.0], [0.0, 0.0, 26.0]], "atoms": ["Zr1 0.00 0.00 0.00", "N2 1.83 3.11 -2.06", "C3 2.78 2.92 -0.98", "N4 1.43 0.84 1.21", "C5 0.36 -2.44 0.44", "C6 -2.86 1.45 0.80", "Si7 2.08 2.45 -3.63", "F8 1.13 0.05 -1.71", "F9 -1.36 0.03 -2.28", "C -1.82 -1.76 0.41", "C -1.28 -1.43 1.67", "C 0.07 -1.86 1.70", "C -0.81 -2.39 -0.35", "H -2.83 -1.56 0.07", "H -1.79 -0.93 2.48", "H 0.76 -1.74 2.52", "H 1.31 -2.85 0.13", "H -0.92 -2.77 -1.35", "C -1.08 2.48 -0.45", "N -1.51 1.32 0.32", "H -1.76 2.69 -1.29", "H -1.02 3.38 0.18", "H -0.07 2.33 -0.87", "H -3.57 1.58 -0.03", "H -2.96 2.33 1.45", "H -3.15 0.57 1.36", "C 1.15 4.39 -2.03", "H 1.83 5.24 -2.23", "H 0.35 4.41 -2.77", "H 0.69 4.56 -1.05", "H 3.19 1.91 -1.01", "H 3.61 3.64 -1.03", "H 2.27 3.04 -0.02", "C 1.24 1.69 2.37", "C 2.73 0.22 1.21", "H 2.00 2.48 2.40", "H 1.33 1.13 3.31", "H 0.26 2.16 2.34", "H 3.53 0.98 1.19", "H 2.90 -0.41 2.10", "H 2.87 -0.41 0.32", "Si -0.70 -0.31 -3.73", "F 4.26 0.23 -2.27", "Si 2.94 4.21 -4.99", "Si 0.24 1.54 -4.84", "F -1.46 -5.02 -2.23", "Si 3.75 0.70 -3.72", "F 4.35 5.58 -2.29", "F 1.52 -2.62 -2.33", "F 6.79 3.08 -2.24", "F -3.79 -2.57 -2.27", "Si 1.03 -2.03 -3.74", "Si -1.75 -4.68 -3.78", "Si -2.48 -1.19 -4.99", "Si 4.72 5.17 -3.80", "Si 0.10 -3.81 -4.96", "Si -3.43 -2.96 -3.80", "Si 1.50 0.25 -6.38", "Si 4.25 2.94 -6.44"]}, "run_times": ["the ground state of a slab in VASP, in PBEsol and then r²SCAN, with its answer to a field (118 atoms): 865 s on 16 vCPUs (AMD EPYC).", "the ground state of a slab in VASP, in PBEsol and then r²SCAN and then HSE06 (118 atoms): 933 s on 16 vCPUs (AMD EPYC).", "a core hole of a slab in VASP, in PBEsol and then r²SCAN, 9 runs (118 atoms): 289 to 496 s each on 16 vCPUs (AMD EPYC, Intel Xeon).", "a core hole of a slab in VASP, in PBEsol and then r²SCAN and then HSE06, 9 runs (118 atoms): 492 to 823 s each on 16 vCPUs (AMD EPYC, Intel Xeon)."]}